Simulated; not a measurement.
{"formula": "C26H34Ag2N10O6", "space_group": "P-1", "property": "relaxed structure and formation energy", "method": {"name": "r²SCAN+rVV10", "program": "dft", "known_error": "On molecular and organic crystals with hydrogen in our tests, none with a Hubbard U, it put 14 formation energies 0.1 eV per atom below their measured enthalpies, and made volumes 5% too small, on average. Its competing phases and elements may have used any of our builds. Put on one zero, their energies agreed within 0.13 meV per atom in nine of ten, but about one magnetic run in fifty ended in another state."}, "notes": ["The hull is built from a list of measured and predicted phases of these elements, in the same method. Most of those were relaxed by a learned potential and then loosely by DFT, which in a few left the potential's cell as it was.", "In our tests the cohesive energies of 22 transition metals missed by 0.4 eV per atom on average, and a compound carries its elements' errors in proportion.", "The formation energy leaves out zero-point energy, which matters with so much hydrogen, and in our tests those of compounds rich in N–H bonds lay 0.06 to 0.19 eV per atom below their measured enthalpies.", "An organic compound can lie far above the hull and still keep, since its bonds change only over high barriers.", "The groups are judged by their atoms' distances, and leave out bonds to metals.", "A label such as C1 counts that element's sites, in the structure's order.", "The formation energy is relative to fcc Ag, graphite, O₂ molecules, N₂ molecules and H₂ molecules.", "Our list of phases has no other structure of this formula, so none was compared.", "r²SCAN+rVV10 puts Cu's and Ag's filled d levels too high, so such a compound's gap is typically 0.6 to 1.1 eV too narrow, and can close."], "structure": {"cell": {"a": 8.875, "b": 9.365, "c": 9.574, "alpha": 72.39, "beta": 68.6, "gamma": 74.96}, "sites": [["Ag", "2i", 0.1777, 0.4921, 0.4459], ["C", "2i", 0.0188, 0.5806, 0.8064], ["C", "2i", 0.0319, 0.1875, 0.5268], ["C", "2i", 0.0577, 0.5371, 0.1831], ["C", "2i", 0.0714, 0.0271, 0.5042], ["C", "2i", 0.0779, 0.286, 0.1525], ["C", "2i", 0.1999, 0.5631, 0.7533], ["C", "2i", 0.2036, 0.0555, 0.8637], ["C", "2i", 0.2282, 0.5206, 0.1324], ["C", "2i", 0.2479, 0.2704, 0.1012], ["C", "2i", 0.2756, 0.9287, 0.9745], ["C", "2i", 0.3236, 0.3874, 0.0908], ["C", "2i", 0.4306, 0.6622, 0.6804], ["C", "2i", 0.4477, 0.4136, 0.688], ["O", "2i", 0.1128, 0.743, 0.4466], ["O", "2i", 0.1529, 0.2432, 0.5172], ["O", "2i", 0.3208, 0.067, 0.7128], ["N", "2i", 0.2652, 0.6832, 0.7344], ["N", "2i", 0.2831, 0.4278, 0.728], ["N", "2i", 0.4657, 0.7252, 0.3212], ["N", "2i", 0.4718, 0.4717, 0.3409], ["N", "2i", 0.4993, 0.2168, 0.3536], ["H", "2i", 0.0176, 0.3588, 0.7868], ["H", "2i", 0.017, 0.1964, 0.1598], ["H", "2i", 0.0898, 0.0306, 0.8627], ["H", "2i", 0.1186, 0.9503, 0.5966], ["H", "2i", 0.1754, 0.0243, 0.3986], ["H", "2i", 0.1757, 0.1645, 0.8955], ["H", "2i", 0.1955, 0.9216, 0.0935], ["H", "2i", 0.2658, 0.1347, 0.6388], ["H", "2i", 0.2863, 0.6127, 0.124], ["H", "2i", 0.322, 0.167, 0.0679], ["H", "2i", 0.2924, 0.8203, 0.9457], ["H", "2i", 0.3417, 0.7402, 0.3674], ["H", "2i", 0.3949, 0.9475, 0.9678], ["H", "2i", 0.3755, 0.2261, 0.3914], ["H", "2i", 0.4563, 0.3745, 0.0515], ["H", "2i", 0.4287, 0.8836, 0.6666], ["H", "2i", 0.4717, 0.1943, 0.6868]], "relaxed_in": "r²SCAN+rVV10", "before_relaxation": {"source": "a measured one from the Crystallography Open Database", "space_group": "P-1", "cell": {"a": 8.95, "b": 9.392, "c": 10.029, "alpha": 71.54, "beta": 68.88, "gamma": 74.74}, "sites": [["Ag", "2i", 0.1819, 0.4902, 0.4531], ["C", "2i", 0.0252, 0.5771, 0.804], ["C", "2i", 0.0305, 0.1889, 0.5245], ["C", "2i", 0.0518, 0.5383, 0.187], ["C", "2i", 0.0713, 0.0284, 0.5031], ["C", "2i", 0.0706, 0.2927, 0.1497], ["C", "2i", 0.2054, 0.5618, 0.7511], ["C", "2i", 0.2066, 0.0497, 0.8606], ["C", "2i", 0.22, 0.5231, 0.135], ["C", "2i", 0.2379, 0.2793, 0.0993], ["C", "2i", 0.2849, 0.9296, 0.9658], ["C", "2i", 0.3127, 0.394, 0.0915], ["C", "2i", 0.4336, 0.66, 0.6793], ["C", "2i", 0.4494, 0.4132, 0.6835], ["O", "2i", 0.1098, 0.741, 0.454], ["O", "2i", 0.1511, 0.2433, 0.5174], ["O", "2i", 0.3178, 0.0645, 0.7164], ["N", "2i", 0.2691, 0.6808, 0.7338], ["N", "2i", 0.287, 0.4265, 0.7233], ["N", "2i", 0.4628, 0.7236, 0.3325], ["N", "2i", 0.4692, 0.4714, 0.3445], ["N", "2i", 0.4965, 0.2186, 0.3517], ["H", "2i", 0.0113, 0.3721, 0.7833], ["H", "2i", 0.0204, 0.2138, 0.1529], ["H", "2i", 0.1064, 0.0207, 0.864], ["H", "2i", 0.1107, 0.9578, 0.585], ["H", "2i", 0.1612, 0.025, 0.4103], ["H", "2i", 0.1768, 0.1479, 0.8884], ["H", "2i", 0.2078, 0.9157, 0.0655], ["H", "2i", 0.2696, 0.1188, 0.6547], ["H", "2i", 0.2715, 0.6023, 0.1294], ["H", "2i", 0.3021, 0.19, 0.0697], ["H", "2i", 0.3168, 0.8335, 0.9359], ["H", "2i", 0.3561, 0.7372, 0.3585], ["H", "2i", 0.3815, 0.9611, 0.9648], ["H", "2i", 0.39, 0.2264, 0.3865], ["H", "2i", 0.4278, 0.3839, 0.0561], ["H", "2i", 0.443, 0.8689, 0.6628], ["H", "2i", 0.488, 0.2004, 0.6829]]}}, "values": {"formation_energy_eV_per_atom": -0.25, "energy_above_hull_meV_per_atom": 152, "cohesive_energy_eV_per_atom": 4.75, "band_gap_eV": 2.84, "gap_is_direct": false, "least_direct_gap_eV": 2.85, "density_g_per_cm3": 1.9, "volume_Å3_per_atom": 8.93, "magnetic_order": "none", "covalent_groups_of_non_metals_per_formula_unit": {"C9H9N5": 2, "C4H4O4": 1, "C2H6O": 2}, "dimensions_of_bonding": 1, "is_polar": false, "nearest_neighbours_Å": {"O–H": 0.98, "N–H": 1.01, "C–H": 1.08, "C–O": 1.25, "C–N": 1.33, "C–C": 1.39, "Ag–O": 2.27}, "neighbours": {"Ag": "2 O at 2.27 Å, 2 N at 2.41 and 3.02 Å, 2 C at 2.81 and 2.95 Å and 1 Ag at 2.92 Å [2 more C at 3.12 to 3.20 Å]", "C1": "3 C (2 at 1.40 and 1 at 1.48 Å)", "C2": "2 O at 1.25 and 1.27 Å (124° apart) and 1 C at 1.52 Å", "C3, C5, C9 and C11": "1 H at 1.08 Å and 2 C at 1.39 to 1.40 Å (C–C–C 120°)", "C4": "2 H at 1.09 and 1.10 Å (105° apart) and 2 C at 1.52 Å (C–C–C 114°)", "C6": "2 N at 1.33 Å (126° apart) and 1 C at 1.48 Å", "C7": "2 H at 1.09 and 1.10 Å (108° apart), 1 O at 1.43 Å and 1 C at 1.51 Å (O–C–C 108°)", "C8": "1 H at 1.08 Å, 2 C at 1.39 Å (C–C–C 120°) and 1 Ag at 2.81 Å", "C10": "3 H at 1.09 Å and 1 C at 1.51 Å", "C12 and C13": "3 N at 1.33 to 1.35 Å", "O1 and O2": "1 C at 1.25 to 1.27 Å and 1 Ag at 2.27 Å (C–O–Ag 122 to 127°)", "O3": "1 H at 0.98 Å and 1 C at 1.43 Å", "N1": "2 C at 1.33 and 1.35 Å (115° apart)", "N2": "2 C at 1.33 and 1.35 Å (115° apart) and 1 Ag at 3.02 Å", "N3 and N5": "2 H at 1.01 to 1.02 Å (120° apart) and 1 C at 1.33 to 1.34 Å", "N4": "2 C at 1.35 Å (115° apart) and 1 Ag at 2.41 Å", "H1, H2, H3, H4, H5, H6, H7, H9, H10, H11, H13 and H15": "1 C at 1.08 to 1.10 Å", "H8": "1 O at 0.98 Å, facing 1 O at 1.73 Å (O–H···O 174°)", "H12, H14, H16 and H17": "1 N at 1.01 to 1.02 Å, facing 1 O at 1.83 to 1.92 Å (N–H···O 163 to 172°)"}, "lowest_mixture_of_other_formulas": [{"formula": "C", "share_of_atoms": 0.308}, {"formula": "NH4CH2O2N", "space_group": "Ibam", "share_of_atoms": 0.282, "formation_energy_eV_per_atom": -0.731, "structure_is_from": "the Materials Project"}, {"formula": "NH3", "space_group": "P2_13", "share_of_atoms": 0.205, "formation_energy_eV_per_atom": -0.365, "structure_is_from": "the Materials Project"}, {"formula": "NH3·H2O", "space_group": "Pbca", "share_of_atoms": 0.179, "formation_energy_eV_per_atom": -0.675}, {"formula": "Ag", "share_of_atoms": 0.026}], "energy_above_that_mixture_meV_per_atom": 152}, "measured": ["Measured at 173 K: a = 8.950 Å, b = 9.392 Å, c = 10.029 Å, α = 71.54°, β = 68.88° and γ = 74.74° (Hao et al., Crystal Growth & Design, 2011; COD 4500927). The relaxed volume is 5.3% smaller. In the measured cell, the relaxed fractional coordinates put every atom but H within 0.11 Å of its measured place, and every H within 0.28 Å. A measured place of H is often rough, above all where it was found with X-rays, which hardly see H and put it too near the atom that it is bonded to."], "notes_on_the_results": {"notes": ["DFT reaches this structure both by itself and after a learned potential has taken the relaxation's first steps. No distortion of lower symmetry was looked for, except any that an order of spins or orbitals brings, so the crystal may be unstable against one.", "Its volume ends 5% smaller than in the measured structure from which it began. The calculation leaves out thermal and zero-point expansion.", "The strongest bonds, judged by their lengths, form chains and separate C₂H₆O groups, and the shortest contact between those is O–H at 1.73 Å. Between atoms other than H it is O–O at 2.71 Å.", "No moments survive from a start with parallel spins.", "The band gap is indirect, from the zone-boundary point k = (0.5, 0.5, 0.5) to the zone-boundary point k = (0.5, 0, 0). The least direct gap lies at the zone-boundary point k = (0.5, 0.5, 0). Here k is in the reciprocal axes of the conventional cell."]}, "run_times": {"relaxation_and_ground_state": ["The learned potential PET-MAD, first guess at the structure, which DFT may not use (78 atoms): 82 s on 4 vCPUs (AMD EPYC).", "r²SCAN+rVV10 single point, 2 runs (78 atoms, 12 k-points, spin-polarised): 17 to 19 s each on 16 vCPUs (AMD EPYC).", "r²SCAN+rVV10 relaxation, 5 runs (78 atoms): from 13 s (18 k-points, 2 steps) to 47 s (12 k-points, 15 steps) on 16 vCPUs (AMD EPYC), summing to 2.7 min.", "r²SCAN+rVV10 single point with band energies, 3 runs (78 atoms, 18 k-points): from 14 s (bands at 15 k-points) to 39 s (bands at 68 k-points) on 16 vCPUs (AMD EPYC), summing to 83 s.", "Together these used 80 vCPU-minutes."]}}